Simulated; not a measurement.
{"formula": "KZnPdCl6", "space_group": "C2", "property": "relaxed structure and formation energy", "method": {"name": "r²SCAN+rVV10", "program": "dft"}, "notes": ["A learned potential took the relaxation's first steps, and DFT finished it. No distortion of lower symmetry was looked for, except any that an order of spins or orbitals brings, so the crystal may be unstable against one.", "The hull is built from a list of measured and predicted phases of these elements, in the same method. Most of those were relaxed by a learned potential and then loosely by DFT, which in a few left the potential's cell as it was.", "In our tests the cohesive energies of 22 transition metals missed by 0.4 eV per atom on average, and a compound carries its elements' errors in proportion.", "A label such as Cl1 counts that element's sites, in the structure's order.", "Our list of phases has no other structure of this formula, so none was compared.", "Its gap is called direct or indirect in the zone of the magnetic cell, which is twice as large as the crystal's primitive cell and folds its bands.", "Without a U, the gap in r²SCAN+rVV10 of a compound with moments on an open d shell can be several times too narrow.", "r²SCAN+rVV10 can choose the wrong magnetic order, or give one to a crystal that really has none."], "caution": "Some of these results are doubtful; see the notes after them.", "values": {"formation_energy_eV_per_atom": -1.262, "energy_above_hull_meV_per_atom": 63, "cohesive_energy_eV_per_atom": 2.92, "band_gap_eV": 0.82, "gap_is_direct": false, "least_direct_gap_eV": 0.87, "density_g_per_cm3": 3.01, "volume_Å3_per_atom": 25.98, "magnetic_order": "antiferromagnetic", "kind_of_order_is_decided_in_this_method": false, "net_moment_μB_per_formula_unit": 0.0, "dimensions_of_bonding": 3, "is_polar": true, "nearest_neighbours_Å": {"Pd–Cl": 2.33, "Zn–Cl": 2.36, "K–Cl": 3.07}, "neighbours": {"K": "6 Cl (4 at 3.07 and 2 at 3.08 Å) [KCl₆ octahedron, angles 79 to 104°]", "Zn": "6 Cl (2 at 2.36, 2 at 2.49 and 2 at 2.51 Å) [ZnCl₆ octahedron, angles 78 to 104°]", "Pd": "6 Cl (2 at 2.33, 2 at 2.35 and 2 at 2.58 Å) [PdCl₆ octahedron, uneven bonds, angles 84 to 96°]", "Cl1": "1 Pd at 2.33 Å, 1 Zn at 2.49 Å (Pd–Cl–Zn 98°) and 1 K at 3.07 Å", "Cl2": "1 Pd at 2.35 Å, 1 Zn at 2.51 Å (Pd–Cl–Zn 96°) and 1 K at 3.08 Å", "Cl3": "1 Zn at 2.36 Å, 1 Pd at 2.58 Å (Zn–Cl–Pd 94°) and 1 K at 3.07 Å"}, "shortest_distances_of_other_pairs_Å": {"Zn–Pd": 3.62}, "lowest_mixture_of_other_formulas": [{"formula": "K2PdCl6", "space_group": "Fm-3m", "share_of_atoms": 0.5, "formation_energy_eV_per_atom": -1.465, "structure_is_from": "the Materials Project"}, {"formula": "ZnCl2", "space_group": "P4_2/nmc", "share_of_atoms": 0.333, "formation_energy_eV_per_atom": -1.424, "structure_is_from": "the Materials Project"}, {"formula": "PdCl2", "space_group": "P2_1/c", "share_of_atoms": 0.167, "formation_energy_eV_per_atom": -0.712, "structure_is_from": "the Materials Project"}], "energy_above_that_mixture_meV_per_atom": 63}, "structure": {"cell": {"a": 6.436, "b": 10.61, "c": 6.854, "beta": 92.44}, "sites": [["K", "2a", 0, 0, 0], ["Zn", "2b", 0, 0.3265, 0.5], ["Pd", "2b", 0, 0.6705, 0.5], ["Cl", "4c", 0.1342, 0.5087, 0.6975], ["Cl", "4c", 0.1775, 0.8218, 0.6931], ["Cl", "4c", 0.1831, 0.1894, 0.716]], "relaxed_in": "r²SCAN+rVV10", "before_relaxation": {"source": "a calculated one from the Alexandria database", "space_group": "C2", "cell": {"a": 6.59, "b": 10.842, "c": 7.032, "beta": 92.29}, "sites": [["K", "2a", 0, 0, 0], ["Zn", "2b", 0, 0.3239, 0.5], ["Pd", "2b", 0, 0.6673, 0.5], ["Cl", "4c", 0.1295, 0.5065, 0.6939], ["Cl", "4c", 0.176, 0.8161, 0.6904], ["Cl", "4c", 0.1835, 0.1894, 0.7117]]}}, "notes_on_the_results": {"notes": ["The lowest orders that were compared lie within 1 meV per magnetic atom of each other, so in this method the crystal would order only below about 10 K, if at all, unless other pairs of spins couple more strongly.", "Through its 6 Cl, Zn shares edges with 3 Pd. Through its 6 Cl, Pd shares edges with 3 Zn. That count leaves out K.", "The formation energy is relative to bcc K, hcp Zn, fcc Pd (ferromagnetic in r²SCAN+rVV10, unlike the real metal; the moments lower that metal by about 10 meV per Pd atom) and Cl₂ molecules.", "The magnetic order is undecided, since the lowest states are too close to rank with confidence.", "The gap depends on the order: in r²SCAN+rVV10 and on the same k-points, another state, with a net moment of 1.0 μB per formula unit, has a gap that is 0.06 eV narrower."], "on_the_method": {"known_error": "On compounds with a large volume per atom in our tests, it missed measured formation enthalpies by 0.06 eV per atom and volumes by 1.7% on average. Its competing phases and elements may have used any of our builds. Put on one zero, their energies agreed within 0.13 meV per atom in nine of ten, but about one magnetic run in fifty ended in another state."}}, "run_times": {"relaxation_and_ground_state": ["The learned potential PET-MAD, first guess at the structure, which DFT may not use (9 atoms): 10 s on 4 vCPUs (Intel Xeon).", "r²SCAN+rVV10 single point, 2 runs (9 atoms): 7 s (96 k-points, light settings) and 10 s (45 k-points, spin-polarised) on 4 vCPUs (AMD EPYC).", "r²SCAN+rVV10 single point, 14 runs (spin-polarised): from 7 s (9 atoms, 96 k-points, light settings) to 35 s (18 atoms, 96 k-points) on 16 vCPUs (Intel Xeon), summing to 3.9 min.", "r²SCAN+rVV10 relaxation (9 atoms, 72 k-points, spin-polarised, 7 steps): 21 s on 16 vCPUs (Intel Xeon).", "r²SCAN+rVV10 single point with band energies, 3 runs (18 atoms, 96 k-points, spin-polarised): from 34 s (bands at 15 k-points) to 2.2 min (bands at 97 k-points) on 16 vCPUs (Intel Xeon), summing to 3.7 min.", "Together these used 2.1 vCPU-hours."]}}